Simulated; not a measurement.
{"formula": "Cu2NiSnSe4", "space_group": "P1", "property": "refractive index and optical absorption", "method": {"name": "r²SCAN by independent particles, moved to HSE06's gap, without excitons, local fields, phonons or spin–orbit coupling", "program": "dft", "known_error": "We have no test on magnets, and in our tests on 54 other crystals with direct gaps over 1.2 eV, it missed the refractive index measured below the gap by 3% on average."}, "notes": ["Spin–orbit coupling, which is left out, may change the gap and this spectrum.", "HSE06 can open a false gap in a magnetic chalcogenide, pnictide or intermetallic compound of V, Cr, Fe, Co or Ni that is really a metal, or make a real gap far too wide: in one of our tests three times the measured one.", "The onsets share the error of HSE06's gap. In our tests on 44 magnetic insulators of 3d metals, HSE06 missed the measured gap, mostly an edge of absorption, by 0.7 eV on average, and was usually too wide.", "The remaining notes are on the crystal's structure and ground state.", "r²SCAN can choose the wrong magnetic order, or give one to a crystal that really has none."], "caution": "Some of these results are doubtful; see the notes after them.", "values": {"refractive_index_at_long_wavelengths": 4.01, "electronic_permittivity": 16.0, "refractive_index_at_589_nm": 2.77, "refractive_index_at_589_nm_by_polarisation": {"at 40° from a": 2.69, "at 24° from c": 2.84, "at 37° from b": 2.78}, "birefringence_at_long_wavelengths": 0.227, "birefringence_at_589_nm": 0.148, "abbe_number": null, "onset_of_direct_absorption_at_1_per_μm_eV": 1.05, "onset_above_band_gap_eV": 0.0, "onset_of_direct_absorption_at_10_per_μm_eV": 1.07, "direct_absorption_at_589_nm_per_μm": 46, "efficiency_of_an_ideal_solar_cell_0.5_μm_thick_by_direct_absorption_percent": 31.9}, "structure": {"cell": {"a": 5.675, "b": 6.835, "c": 10.575, "alpha": 77.96, "beta": 74.47, "gamma": 65.5}, "sites": [["Cu", "1a", 0, 0, 0], ["Cu", "1a", 0.006, 0.5003, 0.4993], ["Cu", "1a", 0.2303, 0.3767, 0.1244], ["Cu", "1a", 0.2791, 0.87, 0.6264], ["Ni", "1a", 0.7418, 0.1421, 0.384], ["Ni", "1a", 0.7688, 0.6067, 0.8678], ["Sn", "1a", 0.4959, 0.7532, 0.2496], ["Sn", "1a", 0.5097, 0.2438, 0.7523], ["Se", "1a", 0.0851, 0.0805, 0.1906], ["Se", "1a", 0.1204, 0.5809, 0.681], ["Se", "1a", 0.3667, 0.4174, 0.3112], ["Se", "1a", 0.3816, 0.909, 0.8228], ["Se", "1a", 0.6218, 0.3188, 0.9543], ["Se", "1a", 0.6446, 0.8227, 0.4428], ["Se", "1a", 0.8836, 0.6875, 0.0463], ["Se", "1a", 0.9127, 0.1759, 0.557]], "relaxed_in": "r²SCAN", "starting_structure": "a calculated one from the Materials Project"}, "ground_state": {"method": "r²SCAN", "program": "dft", "energy_above_hull_meV_per_atom": 23, "magnetic_order": "antiferromagnetic"}, "notes_on_the_results": {"notes": ["Every transition is moved up by 0.68 eV, which makes the least direct gap 1.05 eV, as in HSE06. That is also its band gap.", "The transition across r²SCAN's least direct gap is weak: its Kane energy 2|p|²/m is 0.18 eV, as a mean over polarisations. No transition at that point up to 3.0 eV higher has a mean Kane energy of 1 eV. But absorption is strong just above that gap, so the transition across the least direct gap doesn't describe the edge.", "Up to 8 eV, the mean ε₂, smoothed by 0.1 eV, has peaks of 25 at 1.4 eV, 8.1 at 5.6 eV and 8.7 at 7.6 eV.", "Light of 589 nm lies above the direct gap, so the index there is the real part of a complex one, which we haven't tested and which can change fast with the wavelength. The mean index doesn't rise from 656 nm to 486, where it is 2.68 and 2.07, so it has no Abbe number.", "Sunlight (AM1.5G) offers 45.7 mA/cm² above the band gap of 1.05 eV, of which a film 500 nm thick on a mirror, with no reflection at its front, absorbs 45.7. With only the radiative loss of a perfect absorber with that gap, a film's efficiency would be 31.9%. That is as uncertain as the absorption near the edge.", "The shift exceeds the gap that it corrects, so the strength of the absorption near the edge is uncertain. Where that absorption is strong, the index is uncertain too, even at long wavelengths. In a magnet one shift for all transitions is crude, and those within an ion's own shell, which colour many such crystals, are missing.", "The remaining notes are on the crystal's structure and ground state.", "The crystal's relaxation began in space group I-4 with 8 atoms in the primitive cell, and didn't keep that symmetry.", "Calculated moments can open a gap as narrow as this crystal's in one that is really a metal, as r²SCAN's do in TaSe₂, though a real gap may also be wider."]}, "run_times": {"this_property": ["HSE06 single point with band energies (32 atoms, 8 k-points, bands at 10 k-points, spin-polarised): 3.5 min on 32 vCPUs (AMD EPYC).", "r²SCAN single point with independent-particle optics (32 atoms, 256 k-points, 64-point k-mesh for the optics, 421 bands, k·p interpolation between the k-points, spin-polarised): 27 min on 16 vCPUs (Intel Xeon).", "r²SCAN single point with independent-particle optics (32 atoms, 256 k-points, 1 k-point for the optics, 59 empty bands, spin-polarised): 37 min on 32 vCPUs (Intel Xeon).", "Together these used 29 vCPU-hours."]}}